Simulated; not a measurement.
{"formula": "Cs2ThSnTe4", "space_group": "P2/m", "property": "Bader charges", "method": {"name": "r²SCAN+rVV10, with Bader's analysis of the density", "program": "our DFT code", "known_error": "In our tests on over 100 crystals, our DFT code's and VASP's mean charges of an element differed by 0.01 e in the median, and by about 0.3 e at most, in perchlorates, where our DFT code's match a calculation with all the electrons."}, "notes": ["Sites are numbered by element in the order of the structure's list, and are given only where an element's atoms differ by 0.05 e or more.", "A Bader charge is not an oxidation state: in a salt it's usually smaller, and in an alloy it also counts how the atoms share the space.", "Our own script averages the atoms' charges, and gives any maximum of the density on a bond between two like atoms of a non-metal or metalloid to those atoms.", "The values leave out spin–orbit coupling.", "The remaining notes are on the crystal's structure and ground state.", "Without spin–orbit coupling, a narrow gap in r²SCAN+rVV10 of a compound of Sb, Te, Hg or Tl can be too wide as well as too narrow."], "values": {"mean_charges_e": {"Cs": 0.75, "Th": 2.05, "Sn": 0.78, "Te": -1.08}, "charges_of_unlike_sites_e": {"Te1": -1.12, "Te2": -1.04}, "mean_basin_volumes_Å3": {"Cs": 41.0, "Th": 24.7, "Sn": 26.7, "Te": 49.0}}, "structure": {"cell": {"a": 8.107, "b": 4.642, "c": 9.148, "beta": 106.56}, "sites": [["Cs", "1a", 0, 0, 0], ["Cs", "1e", 0.5, 0.5, 0], ["Th", "1f", 0, 0.5, 0.5], ["Sn", "1g", 0.5, 0, 0.5], ["Te", "2m", 0.227, 0, 0.6936], ["Te", "2n", 0.2599, 0.5, 0.3072]], "relaxed_in": "r²SCAN+rVV10", "starting_structure": "a calculated one from the Alexandria database"}, "ground_state": {"method": "r²SCAN+rVV10", "program": "our DFT code", "energy_above_hull_meV_per_atom": 4, "magnetic_order": "none"}, "run_times": {"this_property": ["Our DFT code, r²SCAN+rVV10 single point with Bader charges (8 atoms, 120 k-points): 39 s on 4 vCPUs (Intel Xeon)."]}}